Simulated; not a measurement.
{"formula": "BaCu2As2", "space_group": "P4/nmm", "property": "orbital make-up of the electronic states", "method": {"name": "r²SCAN, with Löwdin's projections of the states", "program": "our DFT code", "known_error": "In our tests on 61 crystals, our DFT code and VASP agreed within 0.05 eV on a centre and 1 point on a share nine times in ten, but another choice of orbitals often changes a share by 10 to 60% of itself, and typically moves a centre by 0.1 eV, or by 0.3 for an early metal's d and 0.7 for a metal's p."}, "notes": ["Our DFT code projects the states on free atoms' orbitals, made orthogonal by Löwdin's method, and our own script averages over energy, so counts and shares are approximate.", "A shell's centre is the mean energy of the middle 80% of its filled states, over all its element's atoms, and its marks are the means around their 10% and 90% points. Its count includes its share of the bonds, so a formally empty shell has one too.", "Energies are from the Fermi level, and states are counted down to −12 eV, or −17 for Ba 5p, As 4s and As 4p. A shell may have gaps between its marks, so its centre is a mean and needn't be a level. Weight in a distant band can pull a mark far out, and the centre too.", "Densities of states are of both spins, and are converged to about 5%, except beside narrow peaks and in dips. Those at the Fermi level are averaged over about 0.1 eV, so beside a steep edge they take in its tail.", "The rest of the states lies in shells that aren't named, such as most elements' outer s, or in no orbital, as between the atoms. Most metals' empty p shells aren't projected on, so their neighbours' counts and shares take in part of that weight.", "The empty d shell of Ba is projected on for the shares, and not for the counts.", "The d shell of Ba is wide enough to take in part of the neighbours' states, so its weight at the Fermi level can be too high.", "These states are calculated without spin–orbit coupling, which would split Ba 5p."], "values": {"filled_shells": {"Ba 5p": {"electrons_per_atom": 6.0, "centre_eV": -13.15, "lower_mark_eV": -13.6, "upper_mark_eV": -11.3}, "Cu 3d": {"electrons_per_atom": 9.7, "centre_eV": -2.89, "lower_mark_eV": -3.9, "upper_mark_eV": -1.7}, "As 4s": {"electrons_per_atom": 1.8, "centre_eV": -10.83, "lower_mark_eV": -12.8, "upper_mark_eV": -6.1}, "As 4p": {"electrons_per_atom": 4.2, "centre_eV": -2.99, "lower_mark_eV": -5.7, "upper_mark_eV": -0.6}}, "states_at_the_fermi_level_per_eV_per_atom": 0.35, "mean_states_per_eV_per_atom_in_ranges_from_the_fermi_level": {"−1.5 to 0 eV": 0.56, "−0.3 to 0 eV": 0.44, "0 to 0.3 eV": 0.3, "0 to 1.5 eV": 0.18}, "shares_at_the_fermi_level_percent": {"As 4p": 58, "Cu 3d": 24, "Ba 5d": 9, "As 4s": 3, "the rest": 5}, "states_at_the_fermi_level_per_eV_per_atom_of_its_element": {"Ba 5d": 0.16, "Cu 3d": 0.21, "As 4s": 0.025, "As 4p": 0.51}}, "structure": {"origin_choice": 2, "cell": {"a": 4.439, "c": 10.106}, "sites": [["Ba", "2c", 0.25, 0.25, 0.2455], ["Cu", "2a", 0.75, 0.25, 0], ["Cu", "2c", 0.25, 0.25, 0.6173], ["As", "2b", 0.75, 0.25, 0.5], ["As", "2c", 0.25, 0.25, 0.8732]], "relaxed_in": "r²SCAN", "starting_structure": "a calculated one from the Alexandria database"}, "ground_state": {"method": "r²SCAN", "program": "our DFT code", "energy_above_hull_meV_per_atom": 18, "magnetic_order": "none"}, "notes_on_the_results": {"notes": ["Within 1.5 eV of the Fermi level the density of states, per eV and atom and averaged over about 0.1 eV, is highest (0.73) at −1.30 eV. Within 1.5 eV of the Fermi level it is lowest (0.11) at +1.10 eV.", "The remaining notes are on the crystal's structure and ground state.", "Another structure of this formula, one from the Materials Project in space group I4/mmm, lies 10 meV per atom below the crystal."]}, "run_times": {"this_property": ["Our DFT code, r²SCAN single point with density of states, 2 runs (10 atoms, 256 k-points, 1,575-point k-mesh for the density of states): 26 to 27 s each on 16 vCPUs (Intel Xeon).", "Of these, the runs added for the analysis of the shells (methods run: r²SCAN) used 7.2 vCPU-minutes.", "Of these, the runs added for the analysis of the Fermi level (methods run: r²SCAN) used 6.9 vCPU-minutes.", "A calculation may also rest on runs that weren't added for it."]}}